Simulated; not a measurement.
{"title": "F₂ breaking its F–F bond, on a free monolayer of MoS₂", "sort": "an etchant's dissociation", "process": "chemical etching, by neutral molecules or atoms in a vacuum, with no ions, light or solvent", "equation": "the surface + F₂(g) → 2 F (together on 1 S)", "notation": "A star marks an atom that is bound to the rest of the solid, a dot a dangling bond, and (g) one molecule or atom in the gas.", "surface": "a free monolayer of MoS₂.", "molecules": ["F₂, fluorine"], "series": [{"series": "A molecule breaks one of its bonds on a bare surface (the surface: a free monolayer of MoS₂)", "what_changes": "the etchant", "here": "F₂"}, {"series": "A molecule breaks one of its bonds on a bare surface (the etchant: F₂)", "what_changes": "the surface and its site", "here": "a free monolayer of MoS₂"}], "method": {"slab": "The sheet has the bulk crystal's lattice, and one atom is held so that it can't drift. For this record DFT relaxed all but the 1 held atoms of the slab's 48 (Mo₁₆S₃₂), in a periodic cell of 12.69 by 12.69 Å at 120° (1.40 nm²) that is 20 Å high.", "dft": "Plane-wave PAW DFT, with a cutoff of 570 eV (around which the plane waves fade out), a 2×2 mesh of k-points shifted from Γ by 0.5 and 0.5 of a step, Gaussian smearing of 0.01 eV and a dipole correction. Each gas is one molecule in a box, at the same cutoff. Structures were converged on r²SCAN+rVV10's own forces, to 0.03 eV/Å unless a doubt says otherwise, by our optimiser, in which a learned potential only chooses the next point. Each energy is then a single point with a search for lower electronic states, magnetic ones included. The values in HSE06-D3(BJ), rev-vdW-DF2, RPBE and ωB97M-V are such single points on r²SCAN+rVV10's structures, and not those methods' own minima or saddles. RPBE has no dispersion term, so can put a state that dispersion binds, as it does a large adsorbed molecule, far too high. The values on a finer k-mesh are single points on the same structures.", "search": "Paths were searched with the potential PET-MAD (PET-MAD-S 1.6, learned from r²SCAN without spin), with D3(BJ) added. From 2 choices of reacting atoms it relaxed 98 poses with the bonds half made, tried to climb from 15 of them to saddles, and drove the bonds from 10 other starts, and found 12 paths, repeats included. The choices were of these sorts: with only F drawn to S; with F drawn to S and F to S. One of the lowest paths was then tried in DFT. A lower path, or another reaction altogether, may exist. Any barrier between the gas and the path's start wasn't searched for in DFT. Beside those counts, a second search from 30 new starts, with another learned potential, offered DFT two further paths. The lowest product was sought from poses of the whole gas, and then by 363 relaxations in another learned potential, with the fragments set down at random sites or as in like cases' products. DFT relaxed 2 of the forms that those searches gave. The times that are listed leave out those searches' runs on the potentials.", "zero_point_terms": "They are harmonic, from the vibrations of 6 atoms at and around the reacting bonds, with all the others held."}, "known_errors": ["This sort of step hasn't been checked against measurements. Where 17 saddles from the same search were set against experiments, mostly for small molecules on silicon and metals, r²SCAN+rVV10's energy from the gas was off by 0.38 eV on average (70% of their mean size), and too low in 16.", "In a random 44 steps with a whole barrier, a harder search from another seed moved that by a mean 0.04 eV (3%), and lowered no highest saddle by over 0.05 eV, but in two it found only a barrier 0.3 or 0.5 eV (5 or 48%) higher. Of eight with a partial or stray path, it lowered one by 1.05 eV (75% of those barriers' mean). Of 11 with no barrier, it gave a saddle in one. ", "Energies are electronic ones, extrapolated to no smearing, with no zero-point, thermal or entropy terms and no spin–orbit coupling. They hold for this slab and coverage, and the slab's size wasn't varied for this case."], "reacting_bonds": {"mechanism_searched": "One F–F bond parts. The halves were drawn towards open atoms of the surface, but are free to end anywhere, or to part further.", "site_and_mechanism": "with only F drawn to S", "bonds_to_break": ["F49–F50"], "pairs_that_the_search_drew_together": ["S33–F49"]}, "outcome": "No barrier was found along this path. DFT followed it downhill to the reacted state. It starts 0.08 eV below the reactants apart, with the gas's nearest atom 3.2 Å from one of the surface's.", "values": [{"quantity": "barrier from the path's start to its end", "definition": "No saddle was found, in r²SCAN+rVV10. The other methods didn't test that.", "eV": {"r²SCAN+rVV10": 0.0}}, {"quantity": "reaction energy", "definition": "The energy of the path's end less that of the reactants apart. It's negative where the step releases energy. The product is the minimum in which this path ends, and may not be the lowest.", "eV": {"r²SCAN+rVV10": -1.92, "HSE06-D3(BJ)": -1.69, "rev-vdW-DF2": -1.8, "RPBE": -1.14, "ωB97M-V": -1.62, "r²SCAN+rVV10 on a finer k-mesh": -1.92}, "agreement": "The slab's 4 methods with dispersion agree on the sign, and span 0.30 eV, or 16% of r²SCAN+rVV10's value. RPBE, without dispersion, has the same sign as r²SCAN+rVV10.", "zero_point_term_to_add_eV": {"r²SCAN+rVV10": 0.05}}], "notes": ["A separate search over sites and conformers found no product of this equation alone that lies more than 0.05 eV below this path's."], "states": {"about": "All of these are r²SCAN+rVV10's, unless a key names another method. An atom's number is its place in the cell, and a bonded neighbour is any atom within about 1.3 times the sum of the covalent radii, which at a saddle can be a mere contact. Energies count from the surface before the step, with any arriving gas far away. A slab's gap and edges are those of the whole thin slab at its k-points, surface states and underside included, so they aren't the material's own. Those points omit Γ, so they can overstate even the slab's gap, and serve only to compare states. Where a molecule has no bound empty level, its LUMO is a state of its box. The dipole is the whole cell's, and is positive where its positive end is on top.", "in_order": [{"state": "the surface before the step", "is": "a minimum", "bonded_neighbours_Å": {"S33": "Mo20 2.40, Mo21 2.40, Mo17 2.40"}, "bader_charges_e": {"S33": -0.66}, "gap_eV": {"r²SCAN+rVV10": 1.85, "HSE06-D3(BJ)": 2.28}, "band_edges_from_the_vacuum_eV": {"r²SCAN+rVV10": {"highest_filled": -6.19, "lowest_empty": -4.34}, "HSE06-D3(BJ)": {"highest_filled": -6.44, "lowest_empty": -4.16}}, "dipole_e_Å": 0.0}, {"state": "the arriving gas", "is": "a molecule of F₂", "lengths_Å": {"F49–F50": 1.4}, "bonded_neighbours_Å": {"F49": "F50 1.40", "F50": "F49 1.40"}, "bader_charges_e": {"F49": 0.0, "F50": 0.0}, "homo_lumo_gap_eV": {"r²SCAN+rVV10": 4.73, "HSE06-D3(BJ)": 7.19}}, {"state": "the path's start", "is": "no minimum, but the point from which DFT's free relaxation began, as the potential's search placed it", "energy_eV": -0.08, "lengths_Å": {"F49–F50": 1.4, "S33–F49": 3.23}}, {"state": "the path's end", "is": "a minimum", "energy_eV": -1.92, "lengths_Å": {"F49–F50": 2.13, "S33–F49": 1.67}, "bonded_neighbours_Å": {"S33": "F49 1.67, F50 1.72, Mo20 2.41, Mo17 2.41, Mo21 2.48", "F49": "S33 1.67", "F50": "S33 1.72"}, "bader_charges_e": {"S33": 0.49, "F49": -0.63, "F50": -0.61, "sum over the atoms from the gas": -1.24}, "gap_eV": {"r²SCAN+rVV10": 1.7, "HSE06-D3(BJ)": 2.16}, "dipole_e_Å": -0.17, "other_bonds_since_the_reactants": "S33–F50 formed"}]}, "structures": {"about": "Positions in Å of the reacting groups and the atoms that hold them, with the vacuum along +z. The minima and saddles are r²SCAN+rVV10's. The slab is periodic in its plane, so two bonded atoms may be printed a cell apart.", "the path's start": "Mo17 0.00 1.83 7.56; Mo20 1.59 -0.91 7.56; Mo21 3.17 1.83 7.56; S33 1.59 0.92 9.11; F49 1.10 0.75 12.30; F50 0.55 -0.19 13.17", "the path's end": "Mo17 -0.01 1.85 7.53; Mo20 1.59 -0.93 7.53; Mo21 3.22 1.86 7.46; S33 1.58 0.91 9.07; F49 2.44 1.40 10.42; F50 0.59 0.35 10.36"}, "run_times": ["search for the step's paths with the learned potential PET-MAD and D3(BJ) (50 atoms): 812 s on 16 vCPUs (AMD EPYC).", "starts for a second search with the learned potential PET-MAD and D3(BJ) (50 atoms): 112 s on 8 vCPUs (AMD EPYC).", "searches for saddles and their ends with a learned potential, and not DFT (50 atoms): 35 s on one shared H100.", "single points on a second search's paths with the learned potential PET-MAD and D3(BJ) (50 atoms): 32 s on 4 vCPUs (AMD EPYC).", "r²SCAN+rVV10 relaxation, with the learned potential PET-MAD choosing the steps, 5 runs (48 to 50 atoms): 62 to 2,340 s each on 16 vCPUs (AMD EPYC, AMD EPYC 9755, Intel Xeon, Intel Xeon Platinum 8488C).", "r²SCAN+rVV10 single point, with a search for lower electronic states, 9 runs (48 to 50 atoms): 235 to 425 s each on 16 vCPUs (AMD EPYC, AMD EPYC 9755).", "r²SCAN+rVV10 relaxation of a molecule in the DFT code, with the learned potential PET-MAD choosing the steps (2 atoms): 16 s on 8 vCPUs (AMD EPYC).", "r²SCAN+rVV10 single point of a molecule in the DFT code, with a search for lower electronic states, 2 runs (2 atoms): 15 to 18 s each on 8 vCPUs (AMD EPYC).", "r²SCAN+rVV10 search for saddles and their ends in the DFT code, with the learned potential PET-MAD choosing the steps (50 atoms): 456 s on 16 vCPUs (AMD EPYC).", "rev-vdW-DF2 single point of a molecule in the DFT code, with a search for lower electronic states (2 atoms): 8 s on 8 vCPUs (AMD EPYC).", "RPBE single point of a molecule in the DFT code, with a search for lower electronic states (2 atoms): 5 s on 8 vCPUs (AMD EPYC).", "HSE06-D3(BJ) single point of a molecule in the DFT code, with a search for lower electronic states (2 atoms): 14 s on 8 vCPUs (AMD EPYC).", "ωB97M-V single point of a molecule in the DFT code, with a search for lower electronic states (2 atoms): 33 s on 8 vCPUs (AMD EPYC).", "rev-vdW-DF2 single point, with a search for lower electronic states, 2 runs (48 to 50 atoms): 73 to 108 s each on 16 vCPUs (AMD EPYC, Intel Xeon).", "RPBE single point, with a search for lower electronic states, 2 runs (48 to 50 atoms): 53 to 81 s each on 16 vCPUs (AMD EPYC).", "HSE06-D3(BJ) single point, with a search for lower electronic states, 2 runs (48 to 50 atoms): 21 to 26 s each on one H200.", "ωB97M-V single point, with a search for lower electronic states, 2 runs (48 to 50 atoms): 47 to 50 s each on one H200.", "r²SCAN+rVV10 force constants by finite differences in the DFT code, 2 runs (48 to 50 atoms): 387 to 416 s each on 16 vCPUs (AMD EPYC).", "r²SCAN+rVV10 force constants by finite differences in the DFT code (2 atoms): 20 s on 8 vCPUs (AMD EPYC)."]}